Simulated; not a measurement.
{"material": "Ruddlesden–Popper Sr₂TiO₄ with 1 La for Sr and 1 Na for Sr in 4 formula units, in the lowest arrangement found, stress-free", "wanted": "its permittivity, soft modes and gap, as a capacitor's dielectric", "series": ["Ruddlesden–Popper Sr₂TiO₄ with 1 La for Sr in 4 formula units, made neutral, in the lowest arrangement found, stress-free: what makes it neutral changes", "Ruddlesden–Popper Sr₂TiO₄ with n times 1 La for Sr and 1 Na for Sr, in the lowest arrangement found, stress-free: the share changes"], "method": "Plane-wave PAW DFT in VASP 6.6.1 (a patched build, r10), at 0 K and without spin, in a neutral periodic cell, Sr₆LaNaTi₄O₁₆. It has a cutoff of 600 eV, mostly the GW potentials, a correction for Pulay stress, and 8 k-points, moved a quarter of a step off Γ. The learned potential PET-MAD relaxed all 5 distinct arrangements of the added and missing atoms. It then searched for distortions from 184 shaken starts, and PBEsol relaxed its lowest 3 minima and went on from the lowest. The arrangements had two searches, of which the second and longer favoured symmetric ones, and replaced the first only if PBEsol put it 3 meV per formula unit lower. Each functional relaxed the atoms and the lattice itself, and went on downhill wherever a vibration at Γ was unstable, alone or with a strain, whose stiffness was taken from the learned potential. So only distortions with this cell's period were tried. Force constants are by central differences: along all 81 directions in PBEsol, and along the soft and polar ones (20 in r²SCAN+rVV10 and 20 in the LDA) in the others, with PBEsol's between the rest. Optical permittivities and Born charges are by perturbation theory, which VASP doesn't have for meta-GGAs. So each permittivity that is labelled r²SCAN+rVV10 has that functional's structure and forces, but PBEsol's optical part and Born charges on that structure. For fields of 1 MV/cm, the atoms are relaxed at fixed strain under the field's forces on their zero-field Born charges, with the symmetry that the field leaves. Gaps are on a finer mesh through Γ. A hybrid's is for the r²SCAN+rVV10 structure, as PBEsol's gap there plus the hybrid's change from it on a coarse mesh. The dielectric-dependent hybrid is PBE0 with its share of exact exchange set to 1 over PBEsol's mean optical permittivity there. In r²SCAN+rVV10 the force on an atom of Na has a numerical ripple as it crosses the real-space grid. That was measured by sliding the whole crystal rigidly, at one k-point, and taken off the force constants, though some of it remains in the structure and in the values in a field. ", "definitions": "Permittivities are relative and at fixed strain, for one domain with classical ions at 0 K, and have no part from moving walls, hopping defects or carriers. a, b and c are the conventional axes of the ideal Ruddlesden–Popper structure, as this cell deforms them. Where it shears them, values along a, b and c are along the three perpendicular directions that lie nearest to them. A mean is a third of the trace. A numerical range is for every force constant being 0.1 eV/Å² stiffer or softer, and a permittivity is given as over a value where a direction that carries a dipole is too flat to resolve. The permittivity between two fields is the change in electric displacement over the change in field, each applied to the relaxed cell. An axis's soft mode is the lowest transverse vibration that gives at least a tenth of the ions' permittivity along it, or else the one that gives most. Where several give about a tenth, a slight change in the forces can change which that is. A negative frequency is an imaginary one. A polar distortion is one that allows a polarisation which the ions on their ideal sites wouldn't, and may be only a dopant's off-centring. Shifts are from the nearest ideal sites, less the anions' mean shift. Their polarisation has no part from the electrons, and includes that of the atoms that move around a dopant or vacancy, which isn't ferroelectricity. Space groups hold within 0.012 Å, and coordinations are Hoppe's effective ones. A cell's framework is the bonds of the cations on Ti's sites, up to 1.3 times each one's mean length. The cell counts as its phase while it keeps most of the ideal framework's bonds, gains few others, and keeps roughly its shape, so it may be tilted, distorted, or rebuilt around a dopant.", "known_errors": ["Against measurements, where the first method is judged by marks that were set beforehand. In these checks alone, a cell with any polar distortion counts as having a 1/ε of 0, since none of the measured crystals is ferroelectric.", "1/ε of titanates and KTaO₃ at room temperature, in r²SCAN+rVV10, PBEsol and the LDA: 5 values are off by a mean 46%, 61% and 32%, or with signs −43%, −61% and −12% (mark 20%). That misses. Scored again afterwards, with each polar cell's own permittivity: 5 values are off by a mean 36%, 42% and 32%, or with signs −33%, −41% and −12%.", "1/ε of rutile, titanates and BaZrO₃ under 50 K, in r²SCAN+rVV10, PBEsol and the LDA: 6 values are off by a mean 32%, 49% and 31%, or with signs −27%, −49% and −2.7% (mark 20%). That misses.", "1/ε between undoped oxides or their axes, in r²SCAN+rVV10, PBEsol and the LDA: 20 changes are off by 23%, 24% and 26% of their mean size (mark 50%); the sign is right in 20, 20 and 20 of 20 (mark 80%). That passes. Scored again afterwards, with each polar cell's own permittivity: 20 changes are off by 24%, 26% and 26% of their mean size; the sign is right in 20, 19 and 20 of 20.", "1/ε with doping or alloying, in rutile, perovskites and MgO, where Al in rutile has only a sign, in r²SCAN+rVV10, PBEsol and the LDA: 7 changes are off by 132%, 122% and 136% of their mean size (mark 50%); the sign is right in 8, 5 and 7 of 10 (mark 80%). That misses. Scored again afterwards, with each polar cell's own permittivity: 7 changes are off by 62%, 72% and 63% of their mean size; the sign is right in 8, 6 and 7 of 10.", "Whether a crystal, alloy or strained film is ferroelectric when cold, in r²SCAN+rVV10, PBEsol and the LDA: it's right in 17, 15 and 17 of 19 (mark 80%). That passes.", "SrTiO₃'s permittivity between ±1 MV/cm at room temperature, from a fit that is probably extrapolated, and which of two directions in rutile a field lowers more, in r²SCAN+rVV10, PBEsol and the LDA: 1 value is off by 39%, 54% and 17%, or with signs 39%, 54% and 17% (mark 30%); the sign is right in 1, 1 and 1 of 1 (mark 100%). That misses.", "Undoped oxides' soft modes at room temperature, in r²SCAN+rVV10, PBEsol and the LDA: 11 values are off by a mean 17%, 27% and 15%, or with signs −14%, −27% and −9% (mark 15%). That misses.", "Undoped oxides' lattice constants at room temperature, in r²SCAN+rVV10, PBEsol and the LDA: 12 values are off by a mean 0.2%, 0.3% and 1.2%, or with signs −0.2%, −0.3% and −1.2% (mark 0.5%). That passes.", "Undoped oxides' optical permittivity, which for the first method is PBEsol's on its structure, in r²SCAN+rVV10, PBEsol and the LDA: 7 values are off by a mean 15%, 16% and 15%, or with signs 15%, 16% and 15% (mark 10%). That misses.", "Undoped oxides' gaps, mostly optical ones, in HSE06, the dielectric-dependent hybrid, r²SCAN+rVV10, PBEsol and the LDA: 18 values are off by a mean 8%, 6%, 29%, 42% and 40%, or with signs −2.6%, 3.0%, −29%, −42% and −40% (mark 10%); 11 changes are off by 38%, 20%, 38%, 48% and 43% of their mean size (mark 50%); the sign is right in 10, 11, 10, 9 and 10 of 11 (mark 80%). That passes.", "A ferroelectric cell's permittivity is that of one frozen domain. So a dopant or strain that makes it more polar can lower it here, and yet raise it at room temperature, by bringing the Curie point nearer. No such permittivity has a check against measurements.", "A finer k-mesh moved a soft mode's force constant by up to 0.1 eV/Å² in rutile, anatase and SrTiO₃, which is about 3% of a permittivity of 100, and 30% of one of 1,000. Equivalent axes can differ by as much. Four cases were repeated whole on finer meshes, which moved their gaps by under 1%.", "In the first 63 repeats in Quantum ESPRESSO, with other potentials, PBEsol's 1/ε differed by a median 3%. Soft crystals differed more: KTaO₃'s permittivity was about 330 here and 2,500 there, and BaO's 109 and 75.", "A doped cell is one arrangement, and not an average over them. So the arrangement, and the cell's shape, can decide the sign of a change, and of a trend with the share.", "The learned potential slightly favours polar forms. Of the first 135 cells that were searched again from another seed, two ended lower, by 1 and 4 meV per formula unit. "], "doubts": ["Some of these results are doubtful; see the notes after them."], "static_permittivity_along_a_b_c": {"r²SCAN+rVV10": [75.9, 89.2, 19.0], "PBEsol": [64.1, 70.0, 19.7], "LDA": [57.6, 62.3, 18.5]}, "mean_static_permittivity": {"r²SCAN+rVV10": 61.4, "PBEsol": 51.3, "LDA": 46.1}, "optical_permittivity_along_a_b_c": {"PBEsol on the r²SCAN+rVV10 structure": [5.14, 5.14, 4.75], "PBEsol": [5.12, 5.12, 4.74], "LDA": [5.15, 5.15, 4.78]}, "along b (the most polarisable axis in PBEsol)": {"static_permittivity's_numerical_range": {"r²SCAN+rVV10": [75.3, 142], "PBEsol": [66.7, 73.9], "LDA": [59.1, 66.2]}, "permittivity_between_fields_of_±1_MV_per_cm": {"r²SCAN+rVV10": 93.6, "PBEsol": 68.7, "LDA": 99.4}, "polarisation_gained_in_each_field_uC_per_cm2": {"r²SCAN+rVV10": [8.2, 8.2], "PBEsol": [6.0, 6.0], "LDA": [8.72, 8.72]}, "energy_stored_in_each_field_J_per_cm3": {"r²SCAN+rVV10": [2.63, 2.63], "PBEsol": [2.97, 2.97], "LDA": [2.37, 2.37]}}, "soft_mode_along_a_b_c_per_cm": {"r²SCAN+rVV10": [47, 40, 221], "PBEsol": [143, 103, 212], "LDA": [150, 96, 224]}, "its_share_of_the_ions'_permittivity": {"r²SCAN+rVV10": [0.23, 0.35, 0.14], "PBEsol": [0.39, 0.11, 0.12], "LDA": [0.23, 0.2, 0.14]}, "the_cell's_lowest_and_highest_optical_vibration_per_cm": {"PBEsol": [68, 822]}, "gap_eV": {"r²SCAN+rVV10": 2.45, "PBEsol": 2.03, "LDA": 2.03, "HSE06": 3.58, "dielectric-dependent hybrid": 3.86}, "dielectric-dependent_hybrid's_share_of_exact_exchange": 0.2, "space_group": {"r²SCAN+rVV10": "Cm, with a polar distortion", "PBEsol": "Cm, with a polar distortion", "LDA": "Cm, with a polar distortion"}, "a_b_c_A": {"r²SCAN+rVV10": [3.86, 3.859, 12.54], "PBEsol": [3.861, 3.859, 12.479], "LDA": [3.822, 3.821, 12.357]}, "angles_deg": {"r²SCAN+rVV10": [90.0, 90.0, 90.0], "PBEsol": [90.0, 90.1, 90.0], "LDA": [90.0, 90.1, 90.0]}, "volume_per_formula_unit_A3": {"r²SCAN+rVV10": 93.41, "PBEsol": 92.96, "LDA": 90.24}, "mean_polar_shift_of_Ti_along_a_b_c_A": {"r²SCAN+rVV10": [0.009, 0.0, 0.049], "PBEsol": [0.02, 0.0, 0.051], "LDA": [0.013, 0.0, 0.051]}, "polarisation_of_the_ions'_shifts_by_formal_charges_uC_per_cm2": {"r²SCAN+rVV10": 4.2, "PBEsol": 5.5, "LDA": 5.1}, "mean_angle_at_the_anions_that_join_octahedra_deg": {"r²SCAN+rVV10": 174.0, "PBEsol": 174.0, "LDA": 174.0}, "what_explains_them_in_r²SCAN+rVV10": {"by_element": {"La": {"mean_bond_A": 2.589, "shortest_bond_A": 2.363, "coordination": 8.2, "largest_shift_A": 0.06, "mean_PBEsol_born_charge_along_a_b_c_e": [3.95, 3.95, 4.24]}, "Na": {"mean_bond_A": 2.667, "shortest_bond_A": 2.448, "coordination": 8.6, "largest_shift_A": 0.07, "mean_PBEsol_born_charge_along_a_b_c_e": [1.1, 1.1, 1.28]}, "Sr": {"mean_bond_A": 2.652, "shortest_bond_A": 2.428, "coordination": 8.6, "largest_shift_A": 0.07, "mean_PBEsol_born_charge_along_a_b_c_e": [2.37, 2.37, 2.73]}, "Ti": {"mean_bond_A": 1.936, "shortest_bond_A": 1.854, "coordination": 5.7, "largest_shift_A": 0.13, "mean_PBEsol_born_charge_along_a_b_c_e": [6.85, 6.86, 4.91]}, "O": {"largest_shift_A": 0.19, "mean_PBEsol_born_charge_along_a_b_c_e": [-2.92, -2.92, -2.59]}}, "framework's_bonds": {"ideal": 24, "lost": 0, "new": 0}, "valence_edge": {"over_the_mean_potential_at_the_oxygen_cores_eV": 121.85, "elements'_shares": {"O": 0.97}}, "conduction_edge": {"over_the_mean_potential_at_the_oxygen_cores_eV": 124.31, "elements'_shares": {"Ti": 0.95}}}, "changes": {"from": "Ruddlesden–Popper Sr₂TiO₄, stress-free", "1000 over the mean static permittivity": {"r²SCAN+rVV10": -2.5, "PBEsol": 4.1, "LDA": 2.2, "methods_agree_on_the_sign": "no"}, "the permittivity between fields of ±1 MV/cm along the most polarisable axis": {"r²SCAN+rVV10": 26.2, "PBEsol": -13.4, "LDA": 33.6, "methods_agree_on_the_sign": "no"}, "the gap, in eV": {"r²SCAN+rVV10": 0.02, "PBEsol": 0.03, "LDA": 0.04, "HSE06": 0.03, "dielectric-dependent hybrid": 0.04, "methods_agree_on_the_sign": "too close to tell"}}, "r²SCAN+rVV10_structure": {"cell_A": [[3.86, 3.859, -0.001], [3.86, -3.859, -0.001], [0.003, 0.0, -12.54]], "fractional_positions": {"La": "0.0073 0.5073 0.1424", "Na": "0.9983 0.4983 0.8526", "Sr": "0.4995 0.9995 0.1453; 0.5008 0.0008 0.8533; 0.0001 0.0001 0.6482; 0.0001 0.0006 0.3551; 0.5001 0.5001 0.6482; 0.5006 0.5001 0.3551", "Ti": "0.0003 0.5003 0.5079; 0.5001 0.0001 0.4986; 0.0005 0.0016 0.9904; 0.5016 0.5005 0.9904", "O": "0.0019 0.5019 0.6574; 0.9978 0.4978 0.3307; 0.2494 0.2511 0.5000; 0.0047 0.9853 0.1616; 0.9938 0.0057 0.8426; 0.4979 0.9979 0.6591; 0.5023 0.0023 0.3436; 0.2503 0.2490 0.0033; 0.2493 0.7493 0.4988; 0.2495 0.7495 0.9990; 0.7510 0.2510 0.5011; 0.7511 0.7494 0.5000; 0.4853 0.5047 0.1616; 0.5057 0.4938 0.8426; 0.7490 0.7503 0.0033; 0.7516 0.2516 0.0076"}}, "notes_on_the_results": {"doubts": ["In r²SCAN+rVV10 a vibration that carries a dipole is so soft that the static permittivity along b (the most polarisable axis in PBEsol) is uncertain by more than 20%.", "In the LDA a field of 1 MV/cm seems to switch the cell to another polarisation or form, which may even lie slightly lower, so the permittivity between the fields includes that jump, and may not be reversible.", "In r²SCAN+rVV10, PBEsol and the LDA the cell is polar, so its permittivity may be a frozen ferroelectric's, and far from that at room temperature."]}, "run_times": ["a search with the learned potential PET-MAD (28 atoms): 168 s on 16 vCPUs (AMD EPYC).", "a search with the learned potential PET-MAD (28 atoms): 187 s on 32 vCPUs (AMD EPYC).", "PBEsol relaxation in VASP, 4 runs (28 atoms): 171 to 591 s each on 16 vCPUs (AMD EPYC).", "PBEsol forces on displaced atoms in VASP, 6 runs (28 atoms): 944 to 1,369 s each on 16 vCPUs (AMD EPYC, Intel Xeon).", "r²SCAN+rVV10 relaxation in VASP, 2 runs (28 atoms): 1,328 to 1,363 s each on 16 vCPUs (AMD EPYC, Intel Xeon).", "PBEsol permittivity and Born charges by perturbation theory in VASP, 2 runs (28 atoms): 1,085 to 1,313 s each on 16 vCPUs (AMD EPYC).", "r²SCAN+rVV10 forces on displaced atoms in VASP, 6 runs (28 atoms): 604 to 1,408 s each on 16 vCPUs (AMD EPYC, Intel Xeon).", "r²SCAN+rVV10 forces on a crystal that slides across the grid in VASP (28 atoms): 1,226 s on 16 vCPUs (Intel Xeon).", "r²SCAN+rVV10 relaxation under constant forces in VASP, 3 runs (28 atoms): 839 to 1,369 s each on 16 vCPUs (Intel Xeon).", "r²SCAN+rVV10 levels on a fine mesh in VASP (28 atoms): 520 s on 16 vCPUs (Intel Xeon).", "PBEsol relaxation under constant forces in VASP (28 atoms): 331 s on 16 vCPUs (AMD EPYC).", "PBEsol levels on a fine mesh in VASP, 2 runs (28 atoms): 309 to 356 s each on 16 vCPUs (AMD EPYC).", "LDA relaxation in VASP (28 atoms): 189 s on 16 vCPUs (AMD EPYC).", "LDA forces on displaced atoms in VASP, 5 runs (28 atoms): 135 to 736 s each on 16 vCPUs (AMD EPYC, Intel Xeon).", "LDA permittivity and Born charges by perturbation theory in VASP (28 atoms): 1,097 s on 16 vCPUs (AMD EPYC).", "LDA relaxation under constant forces in VASP (28 atoms): 872 s on 16 vCPUs (Intel Xeon).", "LDA levels on a fine mesh in VASP (28 atoms): 228 s on 16 vCPUs (AMD EPYC).", "HSE06 single point in VASP (28 atoms): 865 s on 32 vCPUs (AMD EPYC).", "dielectric-dependent hybrid single point in VASP (28 atoms): 798 s on 32 vCPUs (Intel Xeon)."]}